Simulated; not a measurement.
{"formula": "WNi2Ir", "space_group": "I-4m2", "property": "Mössbauer parameters", "of": {"nucleus": "193Ir"}, "method": {"name": "r²SCAN", "program": "dft", "known_error": "These runs use's own PAW data, which differ from the ground state's."}, "notes": ["Spin–orbit coupling is left out, which can move the gradients at and beside W and Ir. In our tests it moved some heavy elements' by next to nothing, and Bi's in Bi₂Se₃ by over half."], "structure": {"cell": {"a": 3.683, "c": 7.48}, "sites": [["W", "2a", 0, 0, 0], ["Ni", "2b", 0, 0, 0.5], ["Ni", "2c", 0, 0.5, 0.25], ["Ir", "2d", 0, 0.5, 0.75]], "relaxed_in": "r²SCAN", "starting_structure": "a calculated one from the Alexandria database"}, "values": {"sites": {"Ir": {"isomer_shift_mm_per_s": 1.18, "quadrupole_splitting_mm_per_s": -1.2, "Vzz_1e21_V_per_m2": -7.8, "asymmetry": 0, "Vzz_axis": "along c"}}}, "ground_state": {"method": "r²SCAN", "program": "dft", "energy_above_hull_meV_per_atom": 29, "magnetic_order": "none"}, "notes_on_the_results": {"notes": ["The parameters are for atoms at rest. Velocities are for the γ ray of 73 keV. The splitting has the sign of eQVzz, for the ground level's tabulated quadrupole moment Q of +751 mb (Stone, IAEA, INDC(NDS)-0833, 2021).", "By Löwdin's projections in the DFT code, Ir's d orbitals hold 7.95 electrons, and dxy + dx²−y² − (dxz + dyz)/2 − dz² is +0.06, with z along the axis of Vzz. These counts move charge from anions to cations, so they compare only between sites with like neighbours, and to about 0.03 electron. A positive imbalance makes Vzz more positive, but uneven p orbitals, which aren't counted, often outweigh it.", "The isomer shift is against Ir metal, from the density at the nucleus by a straight line that is fitted to the measured shifts of 7 sites. So few sites make the known error itself unsure, and five of them are complex ions, which we calculated in salts of our own choice.", "The remaining notes are on the crystal's structure and ground state.", "The crystal lies 29 meV per atom above another structure of this formula, one from our own calculations in space group Pmn2_1."]}, "run_times": {"this_property": ["r²SCAN single point with electric field gradients (4 atoms, 21,296 k-points): 4.3 min on 4 vCPUs (Intel Xeon).", "r²SCAN single point with electric field gradients on a coarser k-mesh as a check (4 atoms, 7,776 k-points): 74 s on 4 vCPUs (Intel Xeon).", "r²SCAN single point (4 atoms, 3,888 k-points): 29 s on 4 vCPUs (AMD EPYC).", "Together these used 24 vCPU-minutes."]}}